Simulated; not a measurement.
{"formula": "Pb2ZrTiO6", "space_group": "I4mm", "property": "lattice thermal conductivity", "of": {"temperature_K": 600}, "method": {"name": "the phonons' Boltzmann equation with three-phonon, four-phonon and isotope scattering, and wave-like tunnelling between branches, on forces from r²SCAN", "program": "The DFT code, phono3py 4.13 and FourPhonon 1.3, with our own scripts for the force constants", "known_error": "In our tests near 300 K, some in PBEsol, crystals that were too anharmonic for this method or had imaginary modes came out at 0.3 to 4 times the measured value."}, "notes": ["The conductivity is the ordered model's. Scattering by disorder is left out, so the disordered alloy's may be several times lower, above all where it mixes unlike masses.", "Wavevectors q are in the reciprocal axes of the conventional cell.", "The vibrations are calculated without spin–orbit coupling, which can shift them with such heavy atoms.", "The remaining notes are on the crystal's structure and ground state.", "The gap in r²SCAN is typically 20 to 30% too narrow, by our tests."], "caution": "Some of these results are doubtful; see the notes after them.", "structure": {"cell": {"a": 5.679, "c": 8.428}, "sites": [["Pb", "4b", 0, 0.5, 0], ["Zr", "2a", 0, 0, 0.2235], ["Ti", "2a", 0, 0, 0.7208], ["O", "2a", 0, 0, 0.4527], ["O", "2a", 0, 0, 0.9351], ["O", "8c", 0.2427, 0.2427, 0.6829]], "relaxed_in": "r²SCAN", "starting_structure": "an ordered model of a disordered alloy, made by putting other elements into a structure from the Materials Project or the Crystallography Open Database and relaxing it with the learned potential PET-OMat"}, "values": {"conductivity_W_per_m_K": null}, "ground_state": {"method": "r²SCAN", "program": "dft", "energy_above_hull_meV_per_atom": 31, "magnetic_order": "none"}, "notes_on_the_results": {"notes": ["The conductivity isn't settled, since at 600 K the calculated widths of its phonons are on average 34.3% of their frequencies, counting none as over 100%, and we trust this perturbation theory only up to 8%. Without four-phonon scattering, whose calculated rates are unsure once they are so high, the mean width would be 19.7%. The fitted force constants give no imaginary phonon.", "The solution itself came to 1.13 W/(m K), as a mean over directions. That and the figures below may be far off, and count as no values. In our tests, crystals that were too anharmonic mostly came out at 0.4 to 0.9 times their measured conductivities, but CuI at 4 times. The force constants were fitted to the forces in 128 randomly displaced supercells, with Born charges found by perturbation theory with r²SCAN.", "By direction, the solution came to 1.26 W/(m K) in the plane of a and b, and 0.87 along c.", "The heat capacity is 2.88 MJ/(m³ K). In displacements as large as classical thermal motion's, the cubic forces are 21% of the harmonic ones. The strongest bonds set that figure, which says little of a loosely held atom. Over all the modes, most of which carry little heat, the phonons' widths are on average 34.3% of their frequencies, and would be 19.7% without four-phonon scattering. Four-phonon collisions make 37% of the scattering of those that carry the heat.", "Half of the heat is carried by phonons below 198 cm⁻¹, and nine tenths below 578, in a spectrum that reaches 805. Half is carried by free paths of over 0.24 nm, in modes that hold 14% of the heat capacity. Half is carried by phonons that are faster than 2.3 km/s, and half by those that live longer than 0.11 ps. These medians follow whichever modes still carry the heat, so more scattering can raise them.", "By frequency, in steps of 100 cm⁻¹ from zero, the shares of the heat are 21, 30, 17, 9, 8, 6, 0 and 9%. By branch, counted from the lowest at each wavevector, the first 6 carry 1, 5, 1, 5, 4 and 4%, and the other 24 together 81%.", "These are the 8 modes with the largest shares of the heat on this mesh of 810 wavevectors, each with its number of equivalent wavevectors, its frequency, speed and lifetime, and their joint share: branch 4 at q = (1/9, 0, 0), ×4, 36 cm⁻¹, 5.0 km/s, 0.80 ps, 1.9%; branch 5 at q = (0, 0, 1/5), ×2, 38 cm⁻¹, 4.5 km/s, 0.91 ps, 1.1%; branch 2 at q = (1/9, 0, 0), ×4, 18 cm⁻¹, 2.7 km/s, 1.3 ps, 0.9%; branch 17 at q = (1/9, 0, 1/5), ×8, 270 cm⁻¹, 8.6 km/s, 0.08 ps, 0.7%; branch 2 at q = (1/9, 1/9, 1/5), ×8, 24 cm⁻¹, 2.2 km/s, 0.81 ps, 0.7%; branch 2 at q = (2/9, 1/9, 1/5), ×16, 35 cm⁻¹, 2.0 km/s, 0.47 ps, 0.5%; branch 4 at q = (1/9, 1/9, 0), ×4, 47 cm⁻¹, 4.0 km/s, 0.37 ps, 0.5%; branch 5 at q = (1/9, 0, 1/5), ×8, 53 cm⁻¹, 2.8 km/s, 0.32 ps, 0.5%. The modes nearest Γ also stand for the longer waves that the mesh misses, so their shares, and those of the lowest frequencies, depend on the mesh. The four-phonon rates are sampled at random, so the lifetime and share of a mode that is scattered mostly that way can be far off.", "It would be 19% higher without four-phonon scattering, the same with one isotope of each element, and the same by relaxation times, which treat every collision as resisting the flow. Tunnelling between modes gives 77% of it, or 0.87 W/(m K), which is left out of the shares of the heat above. Tunnelling isn't calculated again for any figure in grains, with one isotope or without four-phonon scattering. In grains of 100 nm, whose walls scatter every phonon, it is 1.13 W/(m K), or 100% as much.", "At 600 K its phonons are strongly damped. Heat then also shifts their frequencies, which is left out, and can change the value by a third or more.", "Its harmonic spectrum, by frozen waves, leaves it unsettled whether any mode is imaginary. The lowest came out at 12i cm⁻¹ at Γ.", "The remaining notes are on the crystal's structure and ground state.", "Another structure of this formula, one from the Materials Project in space group P4mm, lies 10 meV per atom below the crystal."]}, "run_times": {"this_property": ["Drawing of randomly displaced supercells: 1 s on 4 vCPUs (AMD EPYC).", "r²SCAN single point, 90 runs: from 12 s (30 atoms, 9 k-points) to 31 s (40 atoms, 12 k-points) on 4 vCPUs (AMD EPYC), summing to 31 min.", "r²SCAN single point, 42 runs (50 atoms): from 7 s (2×2×2 k-mesh) to 14 s (12 k-points) on 16 vCPUs (AMD EPYC), summing to 7.0 min.", "r²SCAN DFPT permittivity and Born charges with their ground state (10 atoms, 75 k-points, 75-point k-mesh for the density and further k-points of its own for the field's response): 12 s on 4 vCPUs (AMD EPYC).", "phono3py and FourPhonon, phonon Boltzmann transport with three-phonon scattering and randomly sampled four-phonon processes, after a fit of force constants to given forces (10 atoms, 810 three-phonon q-points): 3.6 min on 16 vCPUs (Intel Xeon).", "Together these used 4.9 vCPU-hours."]}}